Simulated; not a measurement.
{"material": "RuAl on GaN(0001)", "family": "contacts to nitride semiconductors", "design": {"semiconductor": "GaN", "face": "(0001)", "contact": "RuAl"}, "name": "RuAl on GaN(0001)", "semiconductor": "GaN", "semiconductor_face": "(0001)", "contact": "RuAl", "contact_structure": "CsCl type", "contact_space_group": "Pm-3m", "spin": "none, so any magnetic order is left out", "terminating_element": null, "segregated_element": null, "method": "Periodic cells of alternating semiconductor and contact, each with two interfaces and its own orientation of the contact, which takes the strain. The learned potential PET-MAD chose each cell's endings and arrangement. Our DFT code then relaxed all but the semiconductor's middle in r²SCAN (PAW, 480 eV). A barrier joins r²SCAN's Fermi level to the bulk's HSE06 band edges through the electrostatic potential in that middle, with spin–orbit coupling in the valence edge. It is the named face's, and the interface energy is the mean of that face's and the opposite one's. The interface energy is against the bulk semiconductor and the strained contact, whose strain energy is the learned potential's, at the chemical potentials given, and against the pure element for any added atoms. A relaxation has settled once its forces are under 0.12 eV/Å and the next step promises under 0.03 eV, or once they are under 0.35 eV/Å and two steps have gained under 0.03 eV.", "check_against_measurements": {"summary": "This method failed its comparison with measurements on such contacts. Against published electron barriers of 13 contacts on GaN and AlN, it was 1.16 eV off (root mean square), though studies of n-type and p-type layers differ by more than that among themselves. Within one study, the difference between two contacts was 1.00 eV off, which is worse than the 0.42 eV of predicting none. AlGaN₂, BN, most compounds and interface energies are unchecked. That comparison came before the search was made to favour stoichiometric faces, and a rerun of most of its cases was still worse than predicting none. The calculated gaps of GaN and AlN are 3.15 and 5.61 eV, against a measured 3.43 (Liu et al., MRS Proceedings) and 6.02 (Physical Review B 82, 075208, 2010). So these values are this method's, and aren't known to be a real contact's.", "properties": {}}, "notes": ["on this polar face the barrier is rough, as the potential's slope in the semiconductor's middle is followed in a straight line to the face", "every interface is clean and at 0 K; the search lets the outer 3 to 4 Å of each crystal mix, which for a reactive metal can take up most or all of the contact, as that may be only 11 Å thick", "the search is short and can miss the lowest arrangement, and the barriers have no image lowering or band bending", "the k-mesh is shifted to leave out the zone's centre, so states at a band's very edge aren't sampled; a negative barrier means that the Fermi level lies in the band, and its size is rough", "VASP supplied the band edges' small steps from the k-mesh to the true extrema, and the spin–orbit shift", "the search could add or remove outer atoms, so the element that meets the contact needn't be the one that usually ends this face"], "caution": "Some of these results are doubtful; see the notes after them.", "electron_barrier_eV": 1.26, "hole_barrier_eV": 1.89, "hse06_band_gap_eV": 3.15, "interface_energy_J_per_m2": 1.75, "values_are": "means over the cells", "cells_without_a_result": 0, "barrier_standard_error_eV": 0.27, "barrier_standard_error_is": "from the 0.27 eV by which such a contact's cells usually scatter", "chemical_potentials_against_the_elements_eV": {"Ga": -0.65, "N": -0.65, "Ru": -0.71, "Al": -0.71}, "cells": [{"contact_face": "(111)", "contact_strains_percent": [0.0, 0.0], "area_angstrom2": 61.6, "formula": "Al34Ga62N64Ru28", "electron_barrier_eV": 1.26, "hole_barrier_eV": 1.89, "interface_energy_J_per_m2": 1.75, "rough_electron_barrier_at_the_opposite_face_eV": 1.14, "k_mesh": [4, 4, 1], "largest_force_eV_per_angstrom": 0.087, "relaxation_settled": true, "thickest_mixed_layer_angstrom": 2.2, "contact_atoms": 62, "contact_atoms_over_3.6_angstrom_from_the_semiconductors": 39, "structure_from_the_learned_potential": {"lattice_angstrom": [[-1.594, 8.284, 0.0], [-6.377, -5.523, 0.0], [0.021, 2.896, 37.329]], "species": ["Ru", "Ru", "Ru", "Ru", "Al", "Al", "Al", "Al", "Ru", "Ru", "Ru", "Ru", "Al", "Al", "Al", "Ga", "Al", "Al", "N", "N", "N", "N", "N", "N", "N", "Ga", "Ga", "Ga", "Ga", "Ga", "Ga", "Ga", "N", "N", "N", "N", "N", "N", "N", "Ga", "Ga", "Ga", "Ga", "Ga", "Ga", "Ga", "N", "N", "N", "N", "N", "N", "N", "Ga", "Ga", "Ga", "Ga", "Ga", "Ga", "Ga", "N", "N", "N", "N", "N", "N", "N", "Ga", "Ga", "Ga", "Ga", "Ga", "Ga", "Ga", "N", "N", "N", "N", "N", "N", "N", "Ga", "Ga", "Ga", "Ga", "Ga", "Ga", "Ga", "N", "N", "N", "N", "N", "N", "N", "Ga", "Ga", "Ga", "Ga", "Ga", "Ga", "Ga", "N", "N", "N", "N", "N", "N", "N", "Ga", "Ga", "Ga", "Ga", "Ga", "Ga", "Ga", "N", "N", "N", "N", "Ga", "Ga", "N", "Ga", "Ga", "Ga", "Ga", "N", "Ga", "N", "N", "N", "Ga", "Ga", "N", "N", "N", "Al", "Ga", "Ga", "N", "Ga", "N", "Al", "Al", "Al", "Al", "N", "Ru", "Ru", "Ru", "Ru", "Al", "Al", "Al", "Al", "Ru", "Ru", "Ru", "Ru", "Al", "Al", "Al", "Al", "Ru", "Ru", "Ru", "Ru", "Al", "Al", "Al", "Al", "Ru", "Ru", "Ru", "Ru", "Al", "Al", "Al", "Al", "Ru", "Ru", "Ru", "Ru", "Al", "Al", "Al", "Al"], "cartesian_positions_angstrom": [[-1.571, 0.942, -15.39], [-4.74, -1.816, -15.408], [-5.564, 2.328, -15.395], [-2.366, 5.07, -15.395], [-4.078, 0.478, -14.748], [-0.706, 3.346, -14.738], [-1.494, 7.269, -14.711], [-4.762, 4.628, -14.605], [-5.6, -4.143, -13.836], [-3.118, 2.767, -13.854], [-2.372, -1.301, -13.84], [-6.313, -0.033, -13.108], [-5.313, 2.49, -12.71], [-4.73, -2.125, -12.698], [-2.669, 5.193, -12.696], [-0.429, -0.176, -12.429], [-1.218, 2.64, -12.386], [-3.285, 0.4, -12.378], [-4.858, 2.742, -10.806], [-6.367, -0.004, -10.829], [-3.126, 5.463, -10.798], [-4.752, -2.686, -10.799], [-1.52, 2.74, -10.57], [-3.198, 0.072, -10.565], [-0.056, -0.041, -10.555], [-4.776, 4.601, -10.188], [-6.396, 1.784, -10.066], [-4.819, -0.878, -10.045], [-1.528, 4.619, -10.048], [-3.213, 1.93, -10.007], [-1.649, -0.991, -10.006], [-6.281, -3.696, -10.004], [-4.779, 4.602, -8.185], [-6.372, 1.827, -8.11], [-4.794, -0.915, -8.098], [-1.579, 4.613, -8.101], [-3.193, 1.873, -8.077], [-1.614, -0.943, -8.072], [-6.343, -3.688, -8.073], [-1.595, 8.266, -7.462], [-3.198, 0.014, -7.46], [-4.798, 2.782, -7.466], [-1.574, 2.768, -7.46], [-3.196, 5.499, -7.462], [-4.753, -2.758, -7.462], [-6.374, 0.004, -7.433], [-4.772, -2.76, -5.513], [-6.375, 0.001, -5.495], [-3.19, 0.005, -5.51], [-4.788, 2.768, -5.516], [-0.0, -0.004, -5.512], [-1.588, 2.762, -5.511], [-3.19, 5.514, -5.513], [-6.371, -3.683, -4.871], [-1.594, 4.6, -4.864], [-4.778, -0.92, -4.864], [-6.376, 1.845, -4.864], [-1.596, -0.922, -4.871], [-3.188, 1.846, -4.871], [-4.781, 4.602, -4.86], [-6.377, -3.682, -2.917], [-1.594, 4.602, -2.917], [-4.783, -0.92, -2.917], [-6.377, 1.841, -2.917], [-1.594, -0.92, -2.917], [-3.188, 1.841, -2.917], [-4.783, 4.602, -2.917], [-4.783, -2.761, -2.277], [-6.377, 0.0, -2.277], [-3.188, 0.0, -2.277], [-4.783, 2.761, -2.277], [0.0, 0.0, -2.277], [-1.594, 2.761, -2.277], [-3.188, 5.522, -2.277], [-4.783, -2.761, -0.32], [-6.377, 0.0, -0.32], [-3.188, 0.0, -0.32], [-4.783, 2.761, -0.32], [0.0, 0.0, -0.32], [-1.594, 2.761, -0.32], [-3.188, 5.522, -0.32], [-6.377, -3.682, 0.32], [-1.594, 4.602, 0.32], [-4.783, -0.92, 0.32], [-6.377, 1.841, 0.32], [-1.594, -0.92, 0.32], [-3.188, 1.841, 0.32], [-4.783, 4.602, 0.32], [-6.377, -3.682, 2.277], [-1.594, 4.602, 2.277], [-4.783, -0.92, 2.277], [-6.377, 1.841, 2.277], [-1.594, -0.92, 2.277], [-3.188, 1.841, 2.277], [-4.783, 4.602, 2.277], [-4.783, -2.761, 2.917], [-6.377, 0.0, 2.917], [-3.188, 0.0, 2.917], [-4.783, 2.761, 2.917], [0.0, 0.0, 2.917], [-1.594, 2.761, 2.917], [-3.188, 5.522, 2.917], [-4.792, -2.754, 4.871], [-6.371, 0.004, 4.878], [-3.201, 0.001, 4.879], [-4.78, 2.753, 4.879], [0.008, 0.002, 4.873], [-1.598, 2.75, 4.872], [-3.191, 5.519, 4.879], [-6.377, -3.681, 5.507], [-1.58, 4.591, 5.484], [-4.789, -0.922, 5.529], [-6.373, 1.843, 5.522], [-1.596, -0.907, 5.479], [-3.186, 1.836, 5.525], [-4.803, 4.595, 5.486], [-4.819, 4.594, 7.437], [-1.596, -0.9, 7.427], [-1.571, 4.583, 7.433], [-6.379, -3.68, 7.462], [-1.572, 2.762, 8.126], [-4.749, 2.775, 8.119], [-4.806, -0.927, 7.511], [-3.192, 5.511, 7.927], [-3.197, -0.035, 8.116], [-0.008, 0.015, 8.093], [-6.404, 0.025, 8.126], [-6.365, 1.859, 7.493], [-4.805, -2.778, 8.139], [-3.173, 1.822, 7.504], [-3.19, 5.541, 9.812], [-0.062, 0.038, 10.058], [-6.332, 2.052, 10.716], [-3.068, 1.72, 10.728], [-4.871, -2.824, 10.136], [-6.465, 0.09, 10.112], [-3.169, -0.14, 10.127], [-1.501, -1.059, 10.567], [-4.972, -0.957, 10.766], [-4.73, 4.788, 10.7], [-4.664, 2.816, 10.103], [-1.761, 4.598, 10.705], [-1.513, 2.75, 10.105], [-6.408, -3.747, 10.833], [-7.05, 0.531, 12.591], [-3.171, -0.657, 12.556], [-4.054, 3.211, 12.596], [-6.579, -4.231, 12.755], [-3.176, 5.62, 12.936], [-6.467, 2.944, 13.206], [-2.227, 1.572, 13.202], [-5.494, -1.273, 13.271], [-2.399, 7.864, 14.036], [-4.744, 1.043, 14.114], [-1.614, 3.907, 14.149], [-5.438, 5.21, 14.138], [-6.317, -3.503, 14.67], [-3.959, 3.338, 14.973], [-7.134, 0.616, 14.977], [-3.131, -0.764, 14.967], [-3.149, 5.665, 15.792], [-6.349, 2.934, 15.835], [-2.321, 1.54, 15.823], [-5.537, -1.234, 15.865], [-4.736, 1.069, 16.695], [-1.539, 3.823, 16.676], [-3.954, -3.066, 16.671], [-0.747, -0.294, 16.642], [-3.943, 3.376, 17.545], [-7.13, 0.619, 17.546], [-3.137, -0.765, 17.558], [-6.331, -3.532, 17.508], [-5.538, -1.233, 18.414], [-2.336, 1.536, 18.398], [-6.337, 2.922, 18.414], [-3.139, 5.676, 18.384], [-4.73, 1.069, 19.285], [-1.55, 3.837, 19.299], [-3.934, -3.058, 19.282], [-0.76, -0.308, 19.27], [-6.322, -3.537, 20.116], [-3.14, -0.767, 20.149], [-7.123, 0.628, 20.109], [-3.951, 3.375, 20.104], [-5.542, -1.224, 20.951], [-2.338, 1.542, 20.941], [-6.33, 2.916, 21.015], [-3.139, 5.669, 20.928]]}, "structure_relaxed_in_r2scan": {"lattice_angstrom": [[-1.594, 8.284, 0.0], [-6.377, -5.523, 0.0], [0.038, 2.901, 37.381]], "species": ["Ru", "Ru", "Ru", "Ru", "Al", "Al", "Al", "Al", "Ru", "Ru", "Ru", "Ru", "Al", "Al", "Al", "Ga", "Al", "Al", "N", "N", "N", "N", "N", "N", "N", "Ga", "Ga", "Ga", "Ga", "Ga", "Ga", "Ga", "N", "N", "N", "N", "N", "N", "N", "Ga", "Ga", "Ga", "Ga", "Ga", "Ga", "Ga", "N", "N", "N", "N", "N", "N", "N", "Ga", "Ga", "Ga", "Ga", "Ga", "Ga", "Ga", "N", "N", "N", "N", "N", "N", "N", "Ga", "Ga", "Ga", "Ga", "Ga", "Ga", "Ga", "N", "N", "N", "N", "N", "N", "N", "Ga", "Ga", "Ga", "Ga", "Ga", "Ga", "Ga", "N", "N", "N", "N", "N", "N", "N", "Ga", "Ga", "Ga", "Ga", "Ga", "Ga", "Ga", "N", "N", "N", "N", "N", "N", "N", "Ga", "Ga", "Ga", "Ga", "Ga", "Ga", "Ga", "N", "N", "N", "N", "Ga", "Ga", "N", "Ga", "Ga", "Ga", "Ga", "N", "Ga", "N", "N", "N", "Ga", "Ga", "N", "N", "N", "Al", "Ga", "Ga", "N", "Ga", "N", "Al", "Al", "Al", "Al", "N", "Ru", "Ru", "Ru", "Ru", "Al", "Al", "Al", "Al", "Ru", "Ru", "Ru", "Ru", "Al", "Al", "Al", "Al", "Ru", "Ru", "Ru", "Ru", "Al", "Al", "Al", "Al", "Ru", "Ru", "Ru", "Ru", "Al", "Al", "Al", "Al", "Ru", "Ru", "Ru", "Ru", "Al", "Al", "Al", "Al"], "cartesian_positions_angstrom": [[-1.582, 0.942, -15.384], [-4.72, -1.827, -15.403], [-5.588, 2.347, -15.406], [-2.405, 5.053, -15.393], [-4.111, 0.509, -14.779], [-0.678, 3.381, -14.74], [-1.508, 7.234, -14.732], [-4.782, 4.612, -14.598], [-5.636, -4.179, -13.921], [-3.088, 2.771, -13.925], [-2.422, -1.285, -13.928], [-6.271, 0.003, -13.158], [-5.226, 2.527, -12.677], [-4.76, -2.235, -12.666], [-2.775, 5.226, -12.676], [-0.403, -0.203, -12.446], [-1.25, 2.601, -12.404], [-3.295, 0.367, -12.399], [-4.864, 2.748, -10.771], [-6.366, 0.0, -10.829], [-3.128, 5.457, -10.77], [-4.748, -2.68, -10.761], [-1.516, 2.737, -10.586], [-3.2, 0.073, -10.581], [-0.058, -0.047, -10.564], [-4.778, 4.602, -10.158], [-6.401, 1.783, -10.058], [-4.819, -0.87, -10.04], [-1.524, 4.613, -10.053], [-3.211, 1.928, -10.014], [-1.652, -0.987, -10.011], [-6.283, -3.7, -10.009], [-4.78, 4.602, -8.164], [-6.376, 1.826, -8.1], [-4.794, -0.911, -8.09], [-1.578, 4.611, -8.099], [-3.192, 1.872, -8.077], [-1.618, -0.942, -8.073], [-6.346, -3.69, -8.073], [-1.598, 8.266, -7.463], [-3.199, 0.014, -7.46], [-4.797, 2.778, -7.465], [-1.574, 2.768, -7.462], [-3.194, 5.5, -7.462], [-4.757, -2.757, -7.461], [-6.376, 0.002, -7.432], [-4.773, -2.759, -5.509], [-6.376, 0.0, -5.492], [-3.19, 0.006, -5.508], [-4.787, 2.767, -5.512], [-0.002, -0.005, -5.51], [-1.588, 2.762, -5.509], [-3.189, 5.514, -5.51], [-6.372, -3.684, -4.873], [-1.594, 4.6, -4.865], [-4.779, -0.92, -4.865], [-6.378, 1.844, -4.866], [-1.597, -0.923, -4.873], [-3.188, 1.846, -4.872], [-4.781, 4.602, -4.863], [-6.377, -3.682, -2.917], [-1.594, 4.602, -2.917], [-4.783, -0.92, -2.917], [-6.377, 1.841, -2.917], [-1.594, -0.92, -2.917], [-3.188, 1.841, -2.917], [-4.783, 4.602, -2.917], [-4.783, -2.761, -2.277], [-6.377, 0.0, -2.277], [-3.188, 0.0, -2.277], [-4.783, 2.761, -2.277], [0.0, 0.0, -2.277], [-1.594, 2.761, -2.277], [-3.188, 5.522, -2.277], [-4.783, -2.761, -0.32], [-6.377, 0.0, -0.32], [-3.188, 0.0, -0.32], [-4.783, 2.761, -0.32], [0.0, 0.0, -0.32], [-1.594, 2.761, -0.32], [-3.188, 5.522, -0.32], [-6.377, -3.682, 0.32], [-1.594, 4.602, 0.32], [-4.783, -0.92, 0.32], [-6.377, 1.841, 0.32], [-1.594, -0.92, 0.32], [-3.188, 1.841, 0.32], [-4.783, 4.602, 0.32], [-6.377, -3.682, 2.277], [-1.594, 4.602, 2.277], [-4.783, -0.92, 2.277], [-6.377, 1.841, 2.277], [-1.594, -0.92, 2.277], [-3.188, 1.841, 2.277], [-4.783, 4.602, 2.277], [-4.783, -2.761, 2.917], [-6.377, 0.0, 2.917], [-3.188, 0.0, 2.917], [-4.783, 2.761, 2.917], [0.0, 0.0, 2.917], [-1.594, 2.761, 2.917], [-3.188, 5.522, 2.917], [-4.792, -2.754, 4.866], [-6.372, 0.004, 4.872], [-3.201, 0.002, 4.871], [-4.778, 2.755, 4.872], [0.009, 0.004, 4.866], [-1.597, 2.75, 4.866], [-3.192, 5.519, 4.872], [-6.378, -3.679, 5.51], [-1.583, 4.59, 5.484], [-4.788, -0.923, 5.526], [-6.373, 1.844, 5.515], [-1.596, -0.906, 5.476], [-3.186, 1.837, 5.524], [-4.804, 4.596, 5.489], [-4.82, 4.595, 7.436], [-1.596, -0.899, 7.413], [-1.575, 4.582, 7.426], [-6.379, -3.676, 7.461], [-1.576, 2.764, 8.131], [-4.755, 2.772, 8.115], [-4.802, -0.928, 7.498], [-3.192, 5.515, 7.936], [-3.194, -0.031, 8.111], [-0.009, 0.012, 8.089], [-6.402, 0.023, 8.111], [-6.368, 1.859, 7.478], [-4.803, -2.775, 8.144], [-3.174, 1.827, 7.494], [-3.187, 5.547, 9.81], [-0.061, 0.034, 10.041], [-6.343, 2.027, 10.73], [-3.07, 1.72, 10.751], [-4.86, -2.824, 10.138], [-6.446, 0.084, 10.074], [-3.162, -0.126, 10.096], [-1.51, -1.05, 10.567], [-4.947, -0.941, 10.775], [-4.715, 4.764, 10.696], [-4.678, 2.8, 10.088], [-1.734, 4.624, 10.702], [-1.516, 2.76, 10.108], [-6.409, -3.75, 10.8], [-7.049, 0.554, 12.649], [-3.164, -0.645, 12.598], [-4.051, 3.207, 12.638], [-6.565, -4.199, 12.757], [-3.175, 5.601, 12.984], [-6.478, 2.977, 13.228], [-2.2, 1.595, 13.218], [-5.498, -1.292, 13.283], [-2.395, 7.862, 14.072], [-4.748, 1.043, 14.1], [-1.617, 3.92, 14.257], [-5.419, 5.215, 14.231], [-6.314, -3.489, 14.743], [-3.963, 3.32, 15.008], [-7.124, 0.62, 15.033], [-3.133, -0.751, 15.009], [-3.15, 5.657, 15.813], [-6.349, 2.943, 15.866], [-2.311, 1.556, 15.836], [-5.543, -1.252, 15.877], [-4.738, 1.057, 16.705], [-1.55, 3.836, 16.754], [-3.944, -3.066, 16.727], [-0.757, -0.313, 16.67], [-3.952, 3.36, 17.582], [-7.122, 0.629, 17.596], [-3.145, -0.766, 17.605], [-6.327, -3.536, 17.53], [-5.543, -1.232, 18.435], [-2.326, 1.532, 18.406], [-6.338, 2.922, 18.464], [-3.138, 5.674, 18.403], [-4.726, 1.054, 19.313], [-1.552, 3.833, 19.355], [-3.931, -3.051, 19.327], [-0.767, -0.316, 19.31], [-6.315, -3.55, 20.152], [-3.14, -0.764, 20.203], [-7.127, 0.631, 20.162], [-3.961, 3.361, 20.138], [-5.551, -1.217, 20.938], [-2.319, 1.555, 20.92], [-6.327, 2.916, 21.077], [-3.144, 5.652, 20.915]]}}], "notes_on_the_results": {"known_limit": "This design's search didn't favour stoichiometric faces.", "notes": ["in cell 1 one or more of the contact's atoms have at least four N neighbours, as in their nitride, which the mixed layer's thickness can miss; the barrier is that of this reacted interface", "the chemical potentials given are in the middle of the range that the two crystals allow; the search could add or remove atoms at those, as if from a reservoir, and the interface energy includes what that gained; had the two crystals been their only source, with pure elements left over, the same cells would give about 2.5 J/m², or less if those elements reacted in turn", "in its cell the two crystals have mixed, so the interface isn't abrupt: the barrier there is that of the mixed layer found, and not of the contact's own crystal and face, and the interface energy includes the heat of that reaction, as far as this thin cell and short search let it go"]}, "run_times": ["structure search with the learned potential PET-MAD (188 atoms): 847 s on 16 vCPUs (AMD EPYC).", "r²SCAN relaxation in our DFT code (188 atoms): 188 s on 16 vCPUs (Intel Xeon).", "r²SCAN single point in our DFT code (188 atoms): 1,495 s on 16 vCPUs (AMD EPYC)."]}